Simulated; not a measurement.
{"formula": "ScNpMoO6", "space_group": "P4_2nm", "property": "band gap", "method": {"name": "HSE06, without phonons or spin–orbit coupling", "program": "dft", "known_error": "We have no test on such magnets, and in our tests on four magnetic dioxides of actinides HSE06 missed the measured gap by 0.3 eV on average."}, "notes": ["The least direct gap is taken within one spin.", "HSE06's band edges were sought on its k-mesh, at points where the ground state's bands lie at or near their edges, and where its own levels pointed to a narrower gap. So a place that symmetry doesn't fix is usually taken from those bands, and is only rough.", "Spin–orbit coupling, which is left out, splits a partly filled f shell, and may change this gap markedly.", "Coordinates of k are in the reciprocal axes of the conventional cell.", "The remaining notes are on the crystal's structure and ground state.", "A partly filled 5f shell has several states in r²SCAN, and a calculation can end in one that is up to 0.1 eV per atom above the lowest, with another gap and another ranking of the magnetic orders.", "The ground state's moments on neptunium are the spins alone, without the orbital moments that spin–orbit coupling brings. The real moments on neptunium, and their order, may be quite different, or they may vanish.", "r²SCAN puts the filled 5f levels of neptunium too high and the empty ones too low, so the real gap may be much wider than r²SCAN's, as it was by 1.5 to 2 eV in our tests of three dioxides.", "r²SCAN can choose the wrong magnetic order, or give one to a crystal that really has none."], "caution": "Some of these results are doubtful; see the notes after them.", "structure": {"cell": {"a": 4.845, "c": 9.84}, "sites": [["Sc", "2a", 0, 0, 0], ["Np", "2a", 0, 0, 0.3378], ["Mo", "2a", 0, 0, 0.6692], ["O", "4c", 0.2194, 0.2194, 0.1627], ["O", "4c", 0.1959, 0.1959, 0.5188], ["O", "4c", 0.1823, 0.1823, 0.8304]], "relaxed_in": "r²SCAN", "starting_structure": "a calculated one from the Alexandria database"}, "values": {"band_gap_eV": 1.94, "gap_type": "indirect, but nearly direct", "valence_top_at": "near k = (0.25, 0.25, 0)", "conduction_bottom_at": "near k = (0.2, 0.17, 0)", "least_direct_gap_eV": 1.95, "least_direct_gap_at": "near k = (0.2, 0.17, 0)", "band_gap_with_spin_orbit_eV": null}, "ground_state": {"method": "r²SCAN", "program": "dft", "energy_above_hull_meV_per_atom": 99, "band_gap_eV": 0.64, "band_gap_with_spin_orbit_eV": 0.55, "magnetic_order": "ferromagnetic"}, "notes_on_the_results": {"notes": ["At their nearest, the two edges' k-points lie 0.12 Å⁻¹ apart.", "Both edges belong to the majority spin.", "HSE06's state is the lower of two that were found with the d or f orbitals filled differently, by 27 meV per atom.", "HSE06 with spin–orbit coupling isn't set up here for magnets. The change that the coupling makes in r²SCAN would leave a gap of 1.85 eV, but what it does to this partly filled shell there needn't hold in HSE06."]}, "run_times": {"this_property": ["HSE06 single point with band energies, 2 runs (18 atoms, 75 k-points, bands at 11 k-points, spin-polarised): 8.8 to 9.6 min each on 16 vCPUs.", "PBEsol+U single point, 2 runs (18 atoms, 18 k-points, spin-polarised): 17 to 30 s each on 4 vCPUs (Intel Xeon).", "PBEsol+U search for the lowest filling of the orbitals (18 atoms, 18 k-points, spin-polarised, light settings): 5.0 min on 4 vCPUs (Intel Xeon).", "Together these used 5.3 vCPU-hours."]}}